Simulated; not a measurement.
{"formula": "CrRuIr4", "space_group": "C2/m", "property": "electric field gradients and quadrupole couplings", "method": {"name": "r²SCAN", "program": "dft", "known_error": "These runs use the DFT code's usual PAW data, as the ground state did."}, "notes": ["The gradients are for atoms at rest. Vzz is the tensor's principal value of largest size. A coupling is the size of eQVzz/h, for the isotope's tabulated quadrupole moment Q (Stone, IAEA, INDC(NDS)-0833, 2021). A site's number counts its element's sites in the structure's order.", "Spin–orbit coupling is left out, which can move the gradients at and beside Ir. In our tests it moved some heavy elements' by next to nothing, and Bi's in Bi₂Se₃ by over half.", "The gradients are those of the magnetic state, whose order, uneven filling of the orbitals or slight distortion can give a site a gradient or an asymmetry that the structure's symmetry forbids. Where it makes a site's atoms differ, the largest is given. An NQR line leaves out the hyperfine field of that order, which would split it.", "The remaining notes are on the crystal's structure and ground state.", "r²SCAN puts the magnetic metals Cr, Fe and Co too low in energy beside many of their compounds, so one that has been made can seem unstable, most of all where that element is among its competing phases.", "r²SCAN can give a metal moments that are too large, or that the real one lacks, and can choose the wrong order."], "caution": "Some of these results are doubtful; see the notes after them.", "structure": {"cell": {"a": 4.672, "b": 8.099, "c": 4.669, "beta": 109.7}, "sites": [["Cr", "2a", 0, 0, 0], ["Ru", "2d", 0, 0.5, 0.5], ["Ir", "4g", 0, 0.3354, 0], ["Ir", "4h", 0, 0.1653, 0.5]], "relaxed_in": "r²SCAN", "starting_structure": "a calculated one from the Alexandria database"}, "values": {"sites": {"Cr": {"Vzz_1e21_V_per_m2": 0.95, "asymmetry": 0.47, "isotope": "53Cr", "quadrupole_coupling_size_MHz": 3.45, "highest_NQR_line_MHz": 1.79}, "Ru": {"Vzz_1e21_V_per_m2": -3.2, "asymmetry": 0.2, "isotope": "101Ru", "quadrupole_coupling_size_MHz": 35.6, "highest_NQR_line_MHz": 10.6}, "Ir1": {"Vzz_1e21_V_per_m2": 1.31, "asymmetry": 0.75, "Vzz_axis": "at 71° to its shortest bond (to Ir)", "isotope": "191Ir", "quadrupole_coupling_size_MHz": 25.8, "highest_NQR_line_MHz": 14.1}, "Ir2": {"Vzz_1e21_V_per_m2": 2.93, "asymmetry": 0.45, "Vzz_axis": "at 88° to its shortest bond (to Ir)", "isotope": "191Ir", "quadrupole_coupling_size_MHz": 57.9, "highest_NQR_line_MHz": 29.9}}}, "ground_state": {"method": "r²SCAN", "program": "dft", "energy_above_hull_meV_per_atom": 79, "magnetic_order": "antiferromagnetic"}, "notes_on_the_results": {"notes": ["At Ir1, a coarser mesh of k-points changes the gradient by 14%.", "At Ir2, a coarser mesh of k-points changes the gradient by 6%.", "By Löwdin's projections in the DFT code, Ir1's d orbitals hold 7.86 electrons, and dxy + dx²−y² − (dxz + dyz)/2 − dz² is +0.02, with z along the axis of Vzz; Ir2's d orbitals hold 7.86 electrons, and dxy + dx²−y² − (dxz + dyz)/2 − dz² is −0.02, with z along the axis of Vzz. These counts move charge from anions to cations, so they compare only between sites with like neighbours, and to about 0.03 electron. A positive imbalance makes Vzz more positive, but uneven p orbitals, which aren't counted, often outweigh it.", "The gradient at Ir1 and Ir2 is less sure than the known error says.", "At Cr and Ru, a coarser mesh of k-points may change the gradient by up to a quarter, or by 0.04 × 10²¹ V/m² where it is small.", "The remaining notes are on the crystal's structure and ground state.", "In its magnetic order, a distortion shifts atoms by up to 0.01 Å, which is averaged out in the structure that is given."]}, "run_times": {"this_property": ["r²SCAN single point with electric field gradients (12 atoms, 1,152 k-points, spin-polarised): 4.0 min on 16 vCPUs (Intel Xeon).", "r²SCAN single point with electric field gradients on a coarser k-mesh as a check (12 atoms, 486 k-points, spin-polarised): 95 s on 16 vCPUs (Intel Xeon).", "r²SCAN single point (12 atoms, 486 k-points, spin-polarised): 40 s on 16 vCPUs (AMD EPYC).", "Together these used 1.7 vCPU-hours."]}}